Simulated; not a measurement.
{"title": "Cl₂ breaking the Si–Si back bond of (*GeH)(*Si)₂SiH, on Si₀.₅Ge₀.₅(100)-(2×1), with one H on each dimer atom, at site 6", "sort": "cleavage of a back bond", "process": "chemical etching, by neutral molecules or atoms in a vacuum, with no ions, light or solvent", "equation": "(*GeH)(*Si)₂SiH + Cl₂(g) → (*GeH)(*Si)SiHCl + *SiCl", "notation": "A star marks an atom that is bound to the rest of the solid, a dot a dangling bond, and (g) one molecule or atom in the gas.", "surface": "Si₀.₅Ge₀.₅(100)-(2×1), with one H on each dimer atom.", "molecules": ["Cl₂, chlorine"], "series": [{"series": "A molecule breaks one of a surface atom's bonds (the proton's relay: none; the surface: Si₀.₅Ge₀.₅(100)-(2×1), with one H on each dimer atom; the site: 6; the bond: to *Si (a back bond); the atom's end groups: H; the atom's bonds to the solid: 3)", "what_changes": "the etchant", "here": "Cl₂"}, {"series": "A molecule breaks one of a surface atom's bonds (the etchant: Cl₂; the proton's relay: none; the surface: Si₀.₅Ge₀.₅(100)-(2×1), with one H on each dimer atom; the site: 6; the atom's end groups: H; the atom's bonds to the solid: 3; the kind of bond: one to the solid)", "what_changes": "the bond", "here": "to *Si (a back bond)"}, {"series": "A molecule breaks one of a surface atom's bonds (the etchant: Cl₂; the proton's relay: none; the atom's end groups: H; the atom's bonds to the solid: 3; the kind of bond: one to the solid)", "what_changes": "the surface and its site, and where an atom has unlike bonds the one that breaks", "here": "Si₀.₅Ge₀.₅(100)-(2×1), with one H on each dimer atom; site 6; (*GeH)(*Si)₂SiH; bond to *Si (a back bond)"}], "method": {"slab": "The slab was cut from the bulk crystal, with 7 atomic layers and an H-capped back. The lowest 2 layers and their H are held. For this record DFT relaxed all but the 32 held atoms of the slab's 80 (Ge₂₈Si₂₈H₂₄), in a periodic cell of 11.07 by 11.07 Å at 90° (1.22 nm²) that is 27.5 Å high. The cell's sides and the held atoms' places were set beforehand, with our DFT code, another plane-wave PAW code.", "dft": "Plane-wave PAW DFT in VASP 6.6.1, with a cutoff of 500 eV, a 2×2 mesh of k-points shifted from Γ by 0.5 and 0.5 of a step, Gaussian smearing of 0.01 eV and a dipole correction. Each gas is one molecule in a box, at the same cutoff. The PAW datasets are VASP's Cl_h, Ge_GW, H_GW and Si, whose projectors are applied in real space on slabs. Structures were converged on r²SCAN+rVV10's own forces, to 0.03 eV/Å unless a doubt says otherwise, by our optimiser, in which a learned potential only chooses the next point. Each energy is then a single point from a fresh start, with its total moment held at a whole number. Where a closed shell on a slab had orbitals that polarise easily, or a narrow gap, a start with opposed moments was tried too, and a triplet if that won, if the gap was narrow or, in r²SCAN+rVV10, if one atom had filled and empty levels close together. A molecule with a small gap was tried at other total moments. Other methods began from r²SCAN+rVV10's moments, and on a slab kept an open shell's total. The lowest state is given, and that search can miss a lower one. The values in HSE06-D3(BJ), rev-vdW-DF2 and RPBE are such single points on r²SCAN+rVV10's structures, and not those methods' own minima or saddles. RPBE has no dispersion term, so can put a state that dispersion binds, as it does a large adsorbed molecule, far too high. The values on a finer k-mesh are single points on the same structures. Short launches in RPBE start each run, seed its spins, and print the charges of r²SCAN+rVV10's orbitals, which they then hold still. Their energies and forces, of which VASP can warn, aren't used. HSE06's exact exchange is on VASP's coarser grid (PRECFOCK = Fast), which by an estimate puts about 1% of such cases off by 0.02 to 0.05 eV, or over 10% of a small value.", "search": "Paths were searched with the potential PET-MAD (PET-MAD-S 1.6, learned from r²SCAN without spin), with D3(BJ) added. From 2 choices of reacting atoms it relaxed 103 poses with the bonds half made, tried to climb from 9 of them to saddles, and drove the bonds from 26 other starts, and found 2 paths, repeats included. One of the lowest paths was then tried in DFT. A path, or another reaction altogether, may exist. Beside those counts, a second search from 29 new starts, with another learned potential, offered DFT no further path. Paths that begin after some other reaction were refused. That was so for 7 of the first search's tries, so another reaction may come first. Products with no other broken bond were also sought from every side of the bond. A further try sought open lines along which to lead the etchant to the bond, but none looked promising in PET-MAD, so DFT followed none.", "zero_point_terms": "They are harmonic, from the vibrations of 12 atoms at and around the reacting bonds, with all the others held. DFT's are from central differences of 0.03 Å, which soften the turning of an X–H, so that a free H₂'s or HF's reads up to about 200i cm⁻¹. "}, "known_errors": ["Where 17 saddles from the same search were set against experiments, mostly for small molecules on silicon and metals, r²SCAN+rVV10's energy from the gas was off by 0.38 eV on average (70% of their mean size), and too low in 16. Against seven measured activation energies of eliminations from silanes, halodisilanes and germanes in the gas, r²SCAN+rVV10 with zero-point terms was off by 0.18 eV on average (8%), and missed our mark on the changes between like reactions (0.28 eV off, or about 100% of their mean size). On those molecules ωB97M-V (7%) and CCSD(T) (5%) met our marks. The highest step of one atom's removal didn't predict the measured activation energies of eight whole etches of Si and SiO₂, and missed our mark. Three of those, all by halogens or their atoms, had a stage for which no path to a stable product was found, and the other five were off by 0.8 eV on average (about 80%). These checks, and any counts of repeated searches, are from calculations in our DFT code, another code. The quickest 26 of 28 steps that were searched afresh in both codes had the same sort of outcome, though in one a search found only a part of the path. Their r²SCAN+rVV10 barriers and other energies differed by a mean 0.018 eV (under 2%), and by at most 0.05 eV but for two reaction energies (0.13 and 0.28 eV), whose searches probably found different products. The other 2 weren't compared.", "In a random 44 steps with a whole barrier, a harder search from another seed moved that by a mean 0.04 eV (3%), and lowered no highest saddle by over 0.05 eV, but in two it found only a barrier 0.3 or 0.5 eV (5 or 48%) higher. Of eight with a partial or stray path, it lowered one by 1.05 eV (75% of those barriers' mean). Of 11 with no barrier, it gave a saddle in one. ", "Energies are electronic ones, extrapolated to no smearing, with no zero-point, thermal or entropy terms and no spin–orbit coupling. They hold for this slab and coverage, and the slab's size wasn't varied for this case."], "doubts": ["In this step both of the molecule's halves form new bonds. A step in which one atom is taken and the rest escapes as a radical wasn't searched, and may be easier.", "The alloy is one random arrangement, with each layer half Ge and every dimer Si–Ge, whereas Ge gathers at a real face."], "reacting_bonds": {"mechanism_searched": "The reacting Si atom gains Cl, and the Si atom from which it parts gains Cl.", "where_the_product's_search_began": "directly", "bonds_to_form": ["Si55–Cl81", "Si48–Cl82"], "bonds_to_break": ["Cl81–Cl82", "Si55–Si48"]}, "outcome": "No path for this step was found, so the barrier is unknown. The search ended thus: “The path has a hump, at which no saddle was found.” The product is the lowest that a separate search with the potential found, relaxed by DFT.", "values": [{"quantity": "barrier", "definition": "No path was found.", "eV": null}, {"quantity": "adsorption energy", "definition": "The energy of the adsorbed complex less that of the reactants apart. It's negative where the gas binds, before it reacts. Only places near the reacting sites were searched.", "eV": {"r²SCAN+rVV10": -0.3, "HSE06-D3(BJ)": -0.3, "rev-vdW-DF2": -0.36, "RPBE": 0.07, "r²SCAN+rVV10 on a finer k-mesh": -0.3}, "agreement": "The slab's 3 methods with dispersion agree on the sign, and span 0.06 eV, or 20% of r²SCAN+rVV10's value. RPBE, without dispersion, has the opposite sign to r²SCAN+rVV10.", "zero_point_term_to_add_eV": {"r²SCAN+rVV10": 0.02}}, {"quantity": "reaction energy", "definition": "The energy of the surface after the step less that of the reactants apart. It's negative where the step releases energy.", "eV": {"r²SCAN+rVV10": -2.27, "HSE06-D3(BJ)": -2.22, "rev-vdW-DF2": -2.14, "RPBE": -1.37, "r²SCAN+rVV10 on a finer k-mesh": -2.26}, "agreement": "The slab's 3 methods with dispersion agree on the sign, and span 0.13 eV, or 6% of r²SCAN+rVV10's value. RPBE, without dispersion, has the same sign as r²SCAN+rVV10.", "zero_point_term_to_add_eV": {"r²SCAN+rVV10": 0.04}}], "states": {"about": "All of these are r²SCAN+rVV10's, unless a key names another method. An atom's number is its place in the cell, and a bonded neighbour is any atom within about 1.3 times the sum of the covalent radii, which at a saddle can be a mere contact. Energies count from the surface before the step, with any arriving gas far away. Stiff vibrations are the harmonic ones above 1300 cm⁻¹, of the atoms around the reacting bonds alone. A slab's gap and edges are those of the whole thin slab at its k-points, surface states and underside included, so they aren't the material's own. Those points omit Γ, so they can overstate even the slab's gap, and serve only to compare states. Where a molecule has no bound empty level, its LUMO is a state of its box. The dipole is the whole cell's, and is positive where its positive end is on top. Bader's charges are left out where their basins were doubtful, and on a slab with covalent bonds between like atoms, where their signs can mislead. Hirshfeld's are on another scale, and are usually several times smaller. ", "in_order": [{"state": "the surface before the step", "is": "a minimum", "lengths_Å": {"Si55–Si48": 2.36}, "stiff_vibrations_per_cm": [2081, 2084, 2156], "bonded_neighbours_Å": {"Si48": "Si35 2.35, Si55 2.36, Si40 2.40, Ge56 2.41", "Si55": "H79 1.49, Si47 2.35, Si48 2.36, Ge54 2.46"}, "hirshfeld_charges_e": {"Si48": 0.0, "Si55": 0.07}, "gap_eV": {"r²SCAN+rVV10": 1.68, "HSE06-D3(BJ)": 2.07}, "band_edges_from_the_vacuum_eV": {"r²SCAN+rVV10": {"highest_filled": -5.06, "lowest_empty": -3.37}, "HSE06-D3(BJ)": {"highest_filled": -5.26, "lowest_empty": -3.19}}, "dipole_e_Å": 0.01}, {"state": "the arriving gas", "is": "a molecule of Cl₂", "lengths_Å": {"Cl81–Cl82": 1.99}, "bonded_neighbours_Å": {"Cl81": "Cl82 1.99", "Cl82": "Cl81 1.99"}, "hirshfeld_charges_e": {"Cl81": 0.0, "Cl82": 0.0}, "homo_lumo_gap_eV": {"r²SCAN+rVV10": 3.5, "HSE06-D3(BJ)": 4.8}}, {"state": "the adsorbed complex", "is": "a minimum off the path, the lowest that was found with the gas whole, which may lie at another site", "energy_eV": -0.3, "lengths_Å": {"Cl81–Cl82": 2.05, "Cl82–H76": 2.08, "Cl82–Ge52": 3.27}, "stiff_vibrations_per_cm": [2085, 2089, 2185], "bonded_neighbours_Å": {"Ge52": "H76 1.57, Ge44 2.44, Ge45 2.45, Si49 2.45", "H76": "Ge52 1.57", "Cl81": "Cl82 2.05", "Cl82": "Cl81 2.05"}, "hirshfeld_charges_e": {"Ge52": 0.06, "H76": -0.07, "Cl81": -0.03, "Cl82": 0.03}, "gap_eV": {"r²SCAN+rVV10": 1.14, "HSE06-D3(BJ)": 1.74}, "dipole_e_Å": -0.17}, {"state": "the surface after the step", "is": "a minimum", "energy_eV": -2.27, "lengths_Å": {"Si55–Cl81": 2.07, "Si48–Cl82": 2.11, "Cl81–Cl82": 3.15, "Si55–Si48": 4.11}, "stiff_vibrations_per_cm": [2075, 2105, 2132], "bonded_neighbours_Å": {"Si48": "Cl82 2.11, Si40 2.35, Si35 2.39, Ge56 2.39", "Si55": "H79 1.49, Cl81 2.07, Ge54 2.40, Si47 2.44", "Cl81": "Si55 2.07", "Cl82": "Si48 2.11"}, "hirshfeld_charges_e": {"Si48": 0.1, "Si55": 0.15, "Cl81": -0.12, "Cl82": -0.05}, "gap_eV": {"r²SCAN+rVV10": 1.73, "HSE06-D3(BJ)": 2.13}, "band_edges_from_the_vacuum_eV": {"r²SCAN+rVV10": {"highest_filled": -5.38, "lowest_empty": -3.65}, "HSE06-D3(BJ)": {"highest_filled": -5.59, "lowest_empty": -3.47}}, "dipole_e_Å": -0.21}]}, "structures": {"about": "Positions in Å of the reacting groups and the atoms that hold them, with the vacuum along +z. The minima and saddles are r²SCAN+rVV10's. The slab is periodic in its plane, so two bonded atoms may be printed a cell apart.", "the surface before the step": "Si35 2.77 -0.01 12.37; Si40 0.04 2.76 12.58; Si47 -1.29 -1.46 13.93; Si48 1.46 1.29 13.83; Ge54 2.26 -2.19 15.14; Si55 0.50 -0.47 15.08; Ge56 3.26 2.17 15.16; H79 0.16 -0.06 16.47", "the surface after the step": "Si35 2.64 -0.05 12.47; Si40 0.06 2.89 12.41; Si47 -1.21 -1.60 14.14; Si48 1.47 1.59 13.76; Ge54 2.51 -2.53 15.24; Si55 0.38 -1.69 15.99; Ge56 3.31 2.23 15.15; H79 -0.05 -2.98 16.62; Cl81 0.42 -0.51 17.69; Cl82 -0.08 1.29 15.16"}, "run_times": ["search for the step's paths with the learned potential PET-MAD and D3(BJ), 2 runs (82 atoms): 1,361 to 3,823 s each on 16 vCPUs (AMD EPYC).", "starts for a second search with the learned potential PET-MAD and D3(BJ), 2 runs (82 atoms): 244 to 249 s each on 8 vCPUs (AMD EPYC).", "searches for saddles and their ends with a learned potential, and not DFT, 2 runs (82 atoms): 79 to 108 s each on one shared H100.", "r²SCAN+rVV10 relaxation in VASP, with the learned potential PET-MAD choosing the steps, 11 runs (80 to 82 atoms): 366 to 8,187 s each on 32 vCPUs (AMD EPYC, Intel Xeon).", "r²SCAN+rVV10 single point in VASP, after a rough start in RPBE, 22 runs (80 to 82 atoms): 276 to 11,163 s each on 32 vCPUs (AMD EPYC, Intel Xeon).", "r²SCAN+rVV10 relaxation of a molecule in VASP, with the learned potential PET-MAD choosing the steps (2 atoms): 92 s on 8 vCPUs (AMD EPYC).", "r²SCAN+rVV10 single point of a molecule in VASP, after a rough start in RPBE, 2 runs (2 atoms): 100 to 130 s each on 8 vCPUs (AMD EPYC).", "r²SCAN+rVV10 search for saddles and their ends in VASP, with the learned potential PET-MAD choosing the steps, 2 runs (82 atoms): 17,835 to 33,489 s each on 32 vCPUs (AMD EPYC, Intel Xeon).", "search for the lowest product with the learned potential PET-MAD and D3(BJ) (82 atoms): 198 s on 16 vCPUs (AMD EPYC).", "rev-vdW-DF2 single point of a molecule in VASP, after a rough start in RPBE (2 atoms): 137 s on 8 vCPUs (AMD EPYC).", "RPBE single point of a molecule in VASP, after a rough start in RPBE (2 atoms): 50 s on 8 vCPUs (AMD EPYC).", "HSE06-D3(BJ) single point of a molecule in VASP, after a rough start in RPBE (2 atoms): 31 s on 8 vCPUs (AMD EPYC).", "rev-vdW-DF2 single point in VASP, after a rough start in RPBE, 6 runs (80 to 82 atoms): 223 to 384 s each on 16 vCPUs (AMD EPYC).", "RPBE single point in VASP, after a rough start in RPBE, 6 runs (80 to 82 atoms): 158 to 380 s each on 16 vCPUs (AMD EPYC).", "HSE06-D3(BJ) single point in VASP, after a rough start in RPBE, 7 runs (80 to 82 atoms): 1,156 to 5,087 s each on 32 vCPUs (AMD EPYC, Intel Xeon).", "r²SCAN+rVV10 force constants by finite differences in VASP, 8 runs (80 to 82 atoms): 4,333 to 7,166 s each on 32 vCPUs (AMD EPYC, Intel Xeon).", "r²SCAN+rVV10 force constants by finite differences in VASP (2 atoms): 271 s on 8 vCPUs (AMD EPYC).", "rev-vdW-DF2 single point in VASP, after a rough start in RPBE (82 atoms): 2,214 s on 32 vCPUs (AMD EPYC).", "RPBE single point in VASP, after a rough start in RPBE (82 atoms): 900 s on 32 vCPUs (AMD EPYC).", "search for open lines to the bond with the learned potential PET-MAD and D3(BJ) (82 atoms): 539 s on 16 vCPUs (AMD EPYC).", "search for an intact product with the learned potential PET-MAD and D3(BJ) (82 atoms): 428 s on 16 vCPUs (AMD EPYC)."]}